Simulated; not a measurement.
{"conductor": "Ru (hcp)", "boundary": "(10-13)[1-210] symmetric tilt boundary", "disorientation_deg": 62, "guest": "Al", "series": ["The resistance that guests add to the (10-13)[1-210] symmetric tilt boundary of Ru (hcp)", "The resistance that Al adds to conductors' grain boundaries"], "method": "Landauer transmission at zero bias between two semi-infinite perfect crystals, from plane-wave PAW DFT in our DFT code, in r²SCAN, PBEsol and LAK (the meta-GGA of Lebeda, Aschebrock and Kümmel), all on one structure. The junction's potential comes from a slab of 78 atoms, with about 15 Å or more of each crystal, k-points that span 38 Å or more, a Gaussian smearing of 0.1 eV and no search for lower electronic states. Each crystal's potential comes from a bulk run of its own. The plane waves fade out smoothly around 450 eV in r²SCAN, 360 eV in PBEsol and 570 eV in LAK. The conductance per area, G, is averaged over the electrons' energies at 300 K, with the atoms at rest, and is summed over 884 inequivalent k-points in r²SCAN, which the program refined. With G₁ and G₂ the perfect crystals' ballistic conductances, the specific resistance is 1/G − (1/G₁ + 1/G₂)/2, a formula that takes the arriving electrons' directions to be randomised. 1 fΩ m² is 10⁻¹⁵ Ω m². Those sizes and methods are of the cell with 4.5 guests per nm². The clean boundary has the same cutoffs, in its own repeat.", "structure_found_by": "The clean boundary is flat, ordered and at 0 K. 1,768 trials on interatomic potentials, ranked by the learned potential PET-MAD, proposed its forms. r²SCAN relaxed the best in a periodic bicrystal, whose boundaries are about 13 Å apart, and this is the lowest that ended soundly, or the simplest that ties with it. It was then set between two perfect crystals at r²SCAN's lattice, which were held at the offset of that bicrystal's grains, and r²SCAN relaxed the 18 Å between them again, in a slab with about 7 Å or more of each. At 1.5 guests per nm², a learned potential proposed the guest's sites, r²SCAN relaxed 6 of them, and the lowest sound one was taken. Each denser cell starts from that site in a smaller repeat, with no new search, so it needn't be the lowest form at its coverage, and whether it would form wasn't calculated. Every cell was relaxed as a bicrystal with guests at one of its two boundaries, whose grains could part and slide, and then between perfect crystals as the clean one was. The guests are an ordered array, and not a random one. The dilute guest had no moment over 0.1 μB, so no cell has spin.", "tests": "On 15 ordered grain boundaries in 11 conductors, 25 Å of each crystal in the slab changed the resistance by at most 0.5%. Relaxing a region about 10 Å thicker around each of those boundaries changed its resistance by at most 2%. As a second code, SIESTA with TBtrans repeated 200 of our smaller ordered boundaries in PBEsol, on the same structures and by the same formula. Of those, 95 had a guest, and 183 were drawn at random. It gave no result on 2 more. Our DFT code's whole resistance differed from SIESTA's by a median 1.3%, and by at most 20%. In seven null tests, in which the guest was the host's own atom in a shaken supercell, the resistance came within 1.5% of the clean boundary's, and our margin for a real change is twice that. Without the refined run, what the guests add in the main method moved by a median 0.2% of the clean boundary's resistance, and by at most 3%, in 51 cells of 19 cases. A null test at copper's coherent twin was then 3.6% off, so without that run the margin is 7% at a boundary that reflects under a tenth.", "lab_check": "We found no usable measurement of what a known amount of an impurity adds to a boundary's resistance. On elemental metals' clean boundaries this method missed its lab check, as in earlier studies, since real polycrystals resisted up to several times as much.", "the_dilute_site": {"about": "In r²SCAN, PBEsol and RPBE, on r²SCAN's structures, scaled to each method's lattice, at a fixed length and at 0 K. A negative energy favours the boundary over the guest's lowest site in the bulk. In 20 tests, twice the area moved such an energy by about 0.04 eV on average (3 to 6% of the mean size), and by 0.2 eV at most. The lab check above isn't of these energies.", "sort": "in place of Ru", "distance_from_the_boundary's_plane_A": 1.23}, "by_coverage": [{"guests_per_nm2": 1.5, "guests'_spacing_along_their_rows_and_between_those_A": [8.1, 8.2], "doubts": ["Some of these results are doubtful; see the notes after them."], "results": {"r²SCAN": {"specific_resistance_fOhm_m2": 0.406, "conductance_per_fOhm_m2": 1.028, "perfect_crystal's_ballistic_conductance_per_fOhm_m2": 1.76, "percent_of_channels_reflected": 41.7, "program's_estimate_of_the_k_sum's_error_in_the_conductance_percent": 0.9}, "PBEsol": {"specific_resistance_fOhm_m2": 0.408, "conductance_per_fOhm_m2": 1.022, "perfect_crystal's_ballistic_conductance_per_fOhm_m2": 1.75, "percent_of_channels_reflected": 41.7, "program's_estimate_of_the_k_sum's_error_in_the_conductance_percent": 0.8}, "LAK": {"specific_resistance_fOhm_m2": 0.407, "conductance_per_fOhm_m2": 1.03, "perfect_crystal's_ballistic_conductance_per_fOhm_m2": 1.77, "percent_of_channels_reflected": 41.9, "program's_estimate_of_the_k_sum's_error_in_the_conductance_percent": 0.8}}, "clean_boundary's_specific_resistance_fOhm_m2": {"r²SCAN": 0.319, "PBEsol": 0.32, "LAK": 0.319}, "added_resistance_fOhm_m2": {"r²SCAN": 0.087, "PBEsol": 0.087, "LAK": 0.088}, "added_as_percent_of_the_clean": {"r²SCAN": 27, "PBEsol": 27, "LAK": 28}, "agreement": "All 3 methods with a value have it raise the resistance, by 27% to 28%.", "in_r²SCAN": {"guest's_neighbours_within_1.25_times_its_shortest_bonds_A": {"Ru": [2.51, 2.6, 2.64, 2.64, 2.68, 2.68, 2.73, 2.75, 2.75, 2.75, 2.75]}, "widening_over_the_clean_boundary_A": 0.0, "grains'_slide_from_the_start_A": 0.01, "largest_change_in_a_distance_under_3.5_A_from_the_start_A": 0.01, "guest's_Bader_charge_e": 1.99}, "notes_on_the_results": {"doubts": ["In r²SCAN and PBEsol and LAK this cell or the clean one lacks the second, refined self-consistent run, so their difference is less sure.", "In the transmission's longer slab r²SCAN leaves a force of 0.16 eV/Å on a relaxed atom."]}}, {"guests_per_nm2": 2.25, "guests'_spacing_along_their_rows_and_between_those_A": [5.4, 8.2], "doubts": ["Some of these results are doubtful; see the notes after them."], "results": {"r²SCAN": {"specific_resistance_fOhm_m2": 0.477, "conductance_per_fOhm_m2": 0.9558, "perfect_crystal's_ballistic_conductance_per_fOhm_m2": 1.76, "percent_of_channels_reflected": 45.6, "program's_estimate_of_the_k_sum's_error_in_the_conductance_percent": 1.0}, "PBEsol": {"specific_resistance_fOhm_m2": 0.479, "conductance_per_fOhm_m2": 0.9514, "perfect_crystal's_ballistic_conductance_per_fOhm_m2": 1.75, "percent_of_channels_reflected": 45.5, "program's_estimate_of_the_k_sum's_error_in_the_conductance_percent": 1.0}, "LAK": {"specific_resistance_fOhm_m2": 0.479, "conductance_per_fOhm_m2": 0.9558, "perfect_crystal's_ballistic_conductance_per_fOhm_m2": 1.76, "percent_of_channels_reflected": 45.8, "program's_estimate_of_the_k_sum's_error_in_the_conductance_percent": 0.9}}, "clean_boundary's_specific_resistance_fOhm_m2": {"r²SCAN": 0.319, "PBEsol": 0.32, "LAK": 0.319}, "added_resistance_fOhm_m2": {"r²SCAN": 0.159, "PBEsol": 0.158, "LAK": 0.161}, "added_as_percent_of_the_clean": {"r²SCAN": 50, "PBEsol": 50, "LAK": 50}, "agreement": "All 3 methods with a value have it raise the resistance, by 50%.", "in_r²SCAN": {"guest's_neighbours_within_1.25_times_its_shortest_bonds_A": {"Ru": [2.51, 2.6, 2.64, 2.66, 2.66, 2.68, 2.7, 2.71, 2.73, 2.77, 2.78]}, "widening_over_the_clean_boundary_A": 0.0, "grains'_slide_from_the_start_A": 0.02, "largest_change_in_a_distance_under_3.5_A_from_the_start_A": 0.09, "guest's_Bader_charge_e": 2.02}, "notes_on_the_results": {"doubts": ["In r²SCAN and PBEsol and LAK this cell or the clean one lacks the second, refined self-consistent run, so their difference is less sure.", "In the transmission's longer slab r²SCAN leaves a force of 0.16 eV/Å on a relaxed atom."]}}, {"guests_per_nm2": 4.5, "guests'_spacing_along_their_rows_and_between_those_A": [2.7, 8.2], "doubts": ["Some of these results are doubtful; see the notes after them."], "results": {"r²SCAN": {"specific_resistance_fOhm_m2": 0.648, "conductance_per_fOhm_m2": 0.8229, "perfect_crystal's_ballistic_conductance_per_fOhm_m2": 1.76, "percent_of_channels_reflected": 53.3, "program's_estimate_of_the_k_sum's_error_in_the_conductance_percent": 0.9}, "PBEsol": {"specific_resistance_fOhm_m2": 0.645, "conductance_per_fOhm_m2": 0.8227, "perfect_crystal's_ballistic_conductance_per_fOhm_m2": 1.75, "percent_of_channels_reflected": 53.0, "program's_estimate_of_the_k_sum's_error_in_the_conductance_percent": 0.8}, "LAK": {"specific_resistance_fOhm_m2": 0.655, "conductance_per_fOhm_m2": 0.819, "perfect_crystal's_ballistic_conductance_per_fOhm_m2": 1.77, "percent_of_channels_reflected": 53.7, "program's_estimate_of_the_k_sum's_error_in_the_conductance_percent": 0.9}}, "clean_boundary's_specific_resistance_fOhm_m2": {"r²SCAN": 0.319, "PBEsol": 0.32, "LAK": 0.319}, "added_resistance_fOhm_m2": {"r²SCAN": 0.329, "PBEsol": 0.325, "LAK": 0.337}, "added_as_percent_of_the_clean": {"r²SCAN": 103, "PBEsol": 101, "LAK": 106}, "agreement": "All 3 methods with a value have it raise the resistance, by 101% to 106%.", "in_r²SCAN": {"guest's_neighbours_within_1.25_times_its_shortest_bonds_A": {"Ru": [2.5, 2.59, 2.64, 2.64, 2.68, 2.68, 2.73, 2.73, 2.74], "Al": [2.7, 2.7]}, "widening_over_the_clean_boundary_A": -0.02, "grains'_slide_from_the_start_A": 0.06, "largest_change_in_a_distance_under_3.5_A_from_the_start_A": 0.06, "guest's_Bader_charge_e": 1.95}, "notes_on_the_results": {"doubts": ["In r²SCAN and PBEsol and LAK this cell or the clean one lacks the second, refined self-consistent run, so their difference is less sure.", "In the transmission's longer slab r²SCAN leaves a force of 0.16 eV/Å on a relaxed atom."]}}], "the_boundary": {"about": "In r²SCAN, for the clean boundary in the periodic bicrystal. A bond joins atoms within 3.24 Å. An atom is disturbed if its neighbours lie, as a root mean square, over a tenth of the shortest bond from their places in either grain.", "lattice_constants_A": [2.704, 2.704, 4.262], "energy_J_m2": 0.772, "excess_volume_A3_per_A2": 0.11, "repeat's_area_A2": 22.2, "the_boundary's_plane_is": "a mirror", "disturbed_atoms_per_nm2": 18.0, "net_bonds_missing_per_nm2": 4.5, "shortest_distances_A": {"bicrystal": {"Ru–Ru": 2.51}, "bulk": {"Ru–Ru": 2.64}}}, "structure_at_4.5_guests_per_nm2": {"guest's_place_among_the_atoms_between_counted_from_0": 13, "repeat_in_the_plane_A": [[2.7041, 0.0, 0.0], [-1.3521, 8.2173, 0.0]], "lower_crystal": {"fills_the_heights_below_A": 4.313, "vectors_A": [[-2.7041, 0.0, 0.0], [1.3521, -8.2173, 0.0], [-1.3521, 2.0022, 1.2147]], "atoms_A": [["Ru", 0.676, 3.33, 5.021], ["Ru", 2.028, 2.892, 7.248]]}, "atoms_between_A": [["Ru", 0.676, 7.089, 4.822], ["Ru", 0.676, 3.314, 5.035], ["Ru", 0.676, 0.875, 6.044], ["Ru", -0.676, 5.324, 6.239], ["Ru", 2.028, 2.895, 7.251], ["Ru", 0.676, 7.329, 7.437], ["Ru", 0.676, 4.887, 8.477], ["Ru", 0.676, 1.109, 8.661], ["Ru", -0.676, 6.899, 9.649], ["Ru", 2.028, 3.137, 9.904], ["Ru", 2.028, 0.691, 10.833], ["Ru", 0.676, 5.083, 11.138], ["Ru", 0.676, 2.683, 12.149], ["Al", -0.676, 7.065, 12.232], ["Ru", 2.028, 0.861, 13.479], ["Ru", -0.676, 4.632, 13.486], ["Ru", -0.676, 7.081, 14.735], ["Ru", 0.676, 2.659, 14.786], ["Ru", 0.676, 5.064, 15.779], ["Ru", 2.028, 0.619, 16.076], ["Ru", 2.028, 3.055, 17.038], ["Ru", -0.676, 6.826, 17.299], ["Ru", 0.676, 1.063, 18.275], ["Ru", 0.676, 4.823, 18.464], ["Ru", 0.676, 7.272, 19.497], ["Ru", 2.028, 2.835, 19.693], ["Ru", -0.676, 5.268, 20.701], ["Ru", 0.676, 0.832, 20.915], ["Ru", 0.676, 3.267, 21.917], ["Ru", 0.676, 7.036, 22.113]], "upper_crystal": {"fills_the_heights_above_A": 22.627, "vectors_A": [[2.7041, 0.0, 0.0], [-1.3521, 8.2173, 0.0], [1.3521, -2.0022, 1.2147]], "atoms_A": [["Ru", 0.676, 4.836, 18.477], ["Ru", -0.676, 5.274, 20.704]]}}, "run_times": ["r²SCAN relaxation between two leads, in our DFT code (54 atoms): 9 s on one H200.", "r²SCAN relaxation of a bicrystal and its third vector, in our DFT code, 4 runs (88 to 132 atoms): 27 to 191 s each on 32 vCPUs (AMD EPYC, AMD EPYC 9755).", "r²SCAN relaxation between two leads, in our DFT code, 3 runs (54 to 162 atoms): 126 to 601 s each on 32 vCPUs (AMD EPYC 9755).", "r²SCAN transmission in our DFT code, 3 runs (78 to 234 atoms): 77 to 232 s each on one H100.", "PBEsol transmission in our DFT code, 4 runs (78 to 234 atoms): 48 to 203 s each on one H100.", "LAK transmission in our DFT code, in which at least one calculation stopped for want of memory (234 atoms): 762 s on 32 vCPUs (Intel Xeon).", "LAK transmission in our DFT code, 3 runs (78 to 234 atoms): 96 to 290 s each on one H100.", "r²SCAN transmission in our DFT code (78 atoms): 558 s on 32 vCPUs (Intel Xeon).", "LAK transmission in our DFT code (78 atoms): 797 s on 32 vCPUs (AMD EPYC 9755).", "r²SCAN relaxation of a bicrystal and its third vector, in our DFT code, 2 runs (44 atoms): 54 to 209 s each on 16 vCPUs (Intel Xeon)."]}